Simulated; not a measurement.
{"formula": "SrSmCuS3", "space_group": "Pnma", "property": "Bader charges", "method": {"name": "r²SCAN, with Bader's analysis of the density", "program": "our DFT code", "known_error": "In our tests on ten compounds of lanthanides with 4f in the core, our DFT code's charge on the lanthanide was 0.03 to 0.08 e higher than VASP's, and no other element's differed by more."}, "notes": ["Sites are numbered by element in the order of the structure's list, and are given only where an element's atoms differ by 0.05 e or more.", "A Bader charge is not an oxidation state: in a salt it's usually smaller, and in an alloy it also counts how the atoms share the space.", "Our own script averages the atoms' charges, and gives any maximum of the density on a bond between two like atoms of a non-metal or metalloid to those atoms.", "The remaining notes are on the crystal's structure and ground state.", "Sm is calculated as trivalent, with its 4f electrons held in the core, so their moment and levels are left out. Its PAW file is pslibrary's, regenerated with an added f projector that was set by agreement with VASP.", "Sm's empty 4f level may really lie below the conduction band, and narrow the gap.", "r²SCAN puts Cu's and Ag's filled d levels too high, so such a compound's gap is typically 0.6 to 1.1 eV too narrow, and can close."], "caution": "The crystal's structure or ground state is in some doubt; see the notes after the results.", "values": {"mean_charges_e": {"Sr": 1.56, "Sm": 1.92, "Cu": 0.39, "S": -1.29}, "charges_of_unlike_sites_e": {"S1": -1.27, "S2": -1.28, "S3": -1.32}, "mean_basin_volumes_Å3": {"Sr": 18.8, "Sm": 17.3, "Cu": 13.5, "S": 28.6}}, "structure": {"cell": {"a": 10.491, "b": 3.974, "c": 12.983}, "sites": [["Sr", "4c", 0.2154, 0.25, 0.0027], ["Sm", "4c", 0.4813, 0.25, 0.7638], ["Cu", "4c", 0.2688, 0.25, 0.2766], ["S", "4c", 0.1031, 0.25, 0.3952], ["S", "4c", 0.2374, 0.25, 0.6738], ["S", "4c", 0.4501, 0.25, 0.3802]], "relaxed_in": "r²SCAN", "starting_structure": "a measured one from the Crystallography Open Database"}, "ground_state": {"method": "r²SCAN", "program": "our DFT code", "energy_above_hull_meV_per_atom": 0, "magnetic_order_without_4f_moments": "none"}, "notes_on_the_results": {"notes": ["The remaining notes are on the crystal's structure and ground state.", "Learned potentials relaxed some other structures of this formula and put them higher, and DFT didn't calculate them, so one may still be lower."]}, "run_times": {"this_property": ["Our DFT code, r²SCAN single point with Bader charges (24 atoms, 84 k-points): 21 s on 16 vCPUs (AMD EPYC)."]}}